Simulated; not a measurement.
{"formula": "Fr5AuH4", "space_group": "Immm", "property": "refractive index and optical absorption", "method": {"name": "r²SCAN+rVV10 by independent particles, moved to HSE06's gap, without excitons, local fields, phonons or spin–orbit coupling", "program": "dft", "known_error": "In our tests on 54 crystals with direct gaps over 1.2 eV, it missed the refractive index measured below the gap by 3% on average, while Abbe numbers were about a quarter too high, and absorption near the edge was often only half the measured."}, "notes": ["If p, d or f levels of Au form a band edge, spin–orbit coupling mixes them, which can brighten a weak or forbidden transition, though not one that parity forbids, and can shrink the spread between polarisations.", "The onsets share the error of HSE06's gap. In our tests on 150 semiconductors to which it gave 1 to 4 eV, HSE06 missed the measured gap by 0.3 eV on average, and was up to about 1 eV too narrow in ionic ones.", "Coordinates of k are in the reciprocal axes of the conventional cell.", "The remaining notes are on the crystal's structure and ground state.", "Nearly all the compounds of Fr from which the hull is built are copies of like elements' compounds, so a missing competing phase is likelier than usual.", "The gap in r²SCAN+rVV10 is typically 20 to 30% too narrow, by our tests."], "caution": "Some of these results are doubtful; see the notes after them.", "values": {"refractive_index_at_long_wavelengths": 1.94, "electronic_permittivity": 3.76, "refractive_index_at_589_nm": 2.12, "refractive_index_at_589_nm_by_polarisation": {"along a": 2.14, "along b": 2.13, "along c": 2.1}, "birefringence_at_long_wavelengths": 0.016, "birefringence_at_589_nm": 0.04, "abbe_number": null, "onset_of_direct_absorption_at_1_per_μm_eV": 2.27, "onset_above_band_gap_eV": 0.03, "onset_of_direct_absorption_at_10_per_μm_eV": 3.04, "direct_absorption_at_589_nm_per_μm": 0, "efficiency_of_an_ideal_solar_cell_0.5_μm_thick_by_direct_absorption_percent": 16.5}, "structure": {"cell": {"a": 4.598, "b": 6.715, "c": 23.468}, "sites": [["Fr", "2a", 0, 0, 0], ["Fr", "4i", 0, 0, 0.1971], ["Fr", "4i", 0, 0, 0.3841], ["Au", "2d", 0.5, 0, 0.5], ["H", "4j", 0.5, 0, 0.103], ["H", "4j", 0.5, 0, 0.2931]], "relaxed_in": "r²SCAN+rVV10", "starting_structure": "a guess, made by putting other elements into another crystal's structure, with its cell estimated from like compounds, by learned potentials and a fit to DFT's volumes"}, "ground_state": {"method": "r²SCAN+rVV10", "program": "dft", "energy_above_hull_meV_per_atom": 40, "magnetic_order": "none"}, "notes_on_the_results": {"notes": ["Every transition is moved up by 0.51 eV, which makes the least direct gap 2.24 eV, as in HSE06. That is also its band gap.", "The transition across r²SCAN+rVV10's least direct gap, at the zone-boundary point k = (0.5, 0.5, 0), is weak: its Kane energy 2|p|²/m is 0.99 eV, as a mean over polarisations (2.1 along a, 0.81 along b and 0.00 along c). The first transition at that point whose mean Kane energy is 1 eV or more lies 0.93 eV higher.", "Some polarisation reaches 1 per μm at 2.24 eV, and at 2.39 eV all of them do, a spread of 0.14 eV. By axis, it is first reached at 2.24 eV along a, 2.28 eV along b and 2.39 eV along c.", "Up to 9 eV, the mean ε₂, smoothed by 0.1 eV, has peaks of 2.9 at 4.0 eV, 2.9 at 5.9 eV and 2.8 at 6.6 eV.", "The mean index rises by 0.1533 from 656 to 486 nm, for an Abbe number of 7.3, which doesn't count, since the crystal absorbs at or near those wavelengths.", "Sunlight (AM1.5G) offers 9.9 mA/cm² above the band gap of 2.24 eV, of which a film 500 nm thick on a mirror, with no reflection at its front, absorbs 9.3. With only the radiative loss of a perfect absorber with that gap, a film's efficiency would be 16.5%.", "Spin–orbit coupling, which is left out, narrows the least direct gap by 0.08 eV, and may move the onsets by as much."]}, "run_times": {"this_property": ["HSE06 single point with band energies (10 atoms, 25 k-points, bands at 5 k-points): 10 s on 16 vCPUs (AMD EPYC).", "r²SCAN+rVV10 single point with independent-particle optics, 2 runs (10 atoms, 48 k-points): 75 s (1 k-point for the optics, 21 empty bands) and 7.6 min (62 empty bands, k·p interpolation between the k-points) on 4 vCPUs (Intel Xeon).", "Together these used 38 vCPU-minutes."]}}